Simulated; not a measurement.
{"formula": "Ba3GeO5", "space_group": "R3m", "property": "effective masses", "method": {"name": "r²SCAN without spin–orbit coupling or phonons, as the bare bands' conductivity masses, averaged over each edge's carriers at 300 K", "program": "The DFT code and BoltzTraP2 26.3.1", "known_error": "We have no test on bands as narrow as its holes', whose masses depend strongly on the functional, and whose real carriers often hop as small polarons, while in our tests the electrons' masses of 12 semiconductors were 8% off HSE06's."}, "notes": ["A carrier's mass is the harmonic mean over directions.", "The distance to the next band is the least at one k-point, among the states within 0.1 eV of the edge.", "Values are capped at 50 mₑ. A heavier mass is only rough, and the interpolation's noise can make it far too light.", "The remaining notes are on the crystal's structure and ground state.", "The gap in r²SCAN is typically 20 to 30% too narrow, by our tests."], "structure": {"cell": {"a": 7.97, "c": 28.651}, "sites": [["Ba", "9b", 0.1569, 0.8431, 0], ["Ba", "9b", 0.1709, 0.8291, 0.7739], ["Ba", "9b", 0.1718, 0.8282, 0.5516], ["Ge", "3a", 0, 0, 0.226], ["Ge", "3a", 0, 0, 0.443], ["Ge", "3a", 0, 0, 0.6618], ["O", "3a", 0, 0, 0.0584], ["O", "3a", 0, 0, 0.288], ["O", "3a", 0, 0, 0.5042], ["O", "3a", 0, 0, 0.6004], ["O", "3a", 0, 0, 0.8185], ["O", "3a", 0, 0, 0.9421], ["O", "9b", 0.1208, 0.8792, 0.6819], ["O", "9b", 0.2122, 0.7878, 0.0898], ["O", "9b", 0.2125, 0.7875, 0.872]], "relaxed_in": "r²SCAN", "starting_structure": "a calculated one from the Materials Project"}, "values": {"electron_mass_mₑ": 0.47, "electron_masses_by_direction_mₑ": {"in the ab plane": 0.46, "along c": 0.48}, "electron_density_of_states_mass_mₑ": 0.46, "effective_density_of_conduction_states_at_300_K_per_cm3": 7.7e+18, "conduction_bottom_at": "Γ", "distance_to_the_next_conduction_band_eV": 0.78, "hole_mass_mₑ": 6.9, "hole_masses_by_direction_mₑ": {"in the ab plane": 4.8, "along c": "over 50"}, "hole_density_of_states_mass_mₑ": 10, "effective_density_of_valence_states_at_300_K_per_cm3": 8.1e+20, "valence_top_at": "Γ", "distance_to_the_next_valence_band_eV": 0.0}, "ground_state": {"method": "r²SCAN", "program": "dft", "energy_above_hull_meV_per_atom": 60, "magnetic_order": "none"}, "notes_on_the_results": {"notes": ["Holes, whose edge lies at Γ: 4.79 mₑ in the ab plane and 53 along c, with a harmonic mean of 6.88. Their density-of-states mass, with all bands and valleys, is 10.1 mₑ. Two bands meet at the edge.", "The remaining notes are on the crystal's structure and ground state.", "The crystal lies 60 meV per atom above another structure of this formula, one from the Materials Project in space group P4/ncc."]}, "run_times": {"this_property": ["r²SCAN single point with band energies, 5 runs (27 atoms, 25 k-points): from 13 s (bands at 20 k-points) to 2.5 min (bands at 320 k-points) on 16 vCPUs (AMD EPYC), summing to 6.1 min.", "BoltzTraP2, band interpolation and Boltzmann transport (27 atoms, 4 bands, 150 irreducible k-points): 5 s on 4 vCPUs (Intel Xeon).", "Together these used 98 vCPU-minutes."]}}